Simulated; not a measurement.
{"formula": "CaZn2Si2", "space_group": "I4/mmm", "property": "electric field gradients and quadrupole couplings", "method": {"name": "r²SCAN", "program": "dft", "known_error": "In our tests on 74 crystals, 83 quadrupole couplings of various elements lay typically 10% from the measured ones, and within 25% four times in five, though small ones can be far off."}, "notes": ["The gradients are for atoms at rest. Vzz is the tensor's principal value of largest size. A coupling is the size of eQVzz/h, for the isotope's tabulated quadrupole moment Q (Stone, IAEA, INDC(NDS)-0833, 2021)."], "caution": "Some of these results are doubtful; see the notes after them.", "values": {"sites": {"Ca": {"Vzz_1e21_V_per_m2": 0.93, "asymmetry": 0.0, "isotope": "43Ca", "quadrupole_coupling_size_MHz": 0.917, "highest_NQR_line_MHz": 0.196}, "Zn": {"Vzz_1e21_V_per_m2": -2.64, "asymmetry": 0.0, "Vzz_axis": "along c", "isotope": "67Zn", "quadrupole_coupling_size_MHz": 7.77, "highest_NQR_line_MHz": 2.33}, "Si": {"Vzz_1e21_V_per_m2": 1.45, "asymmetry": 0.0}}}, "structure": {"cell": {"a": 4.208, "c": 10.102}, "sites": [["Ca", "2a", 0, 0, 0], ["Zn", "4d", 0, 0.5, 0.25], ["Si", "4e", 0, 0, 0.3842]], "relaxed_in": "r²SCAN", "starting_structure": "a calculated one from the Materials Project"}, "ground_state": {"method": "r²SCAN", "program": "dft", "energy_above_hull_meV_per_atom": 10, "magnetic_order": "none"}, "notes_on_the_results": {"notes": ["At Ca and Si, a coarser mesh of k-points may change the gradient by up to a quarter, or by 0.04 × 10²¹ V/m² where it is small."]}, "run_times": {"this_property": ["r²SCAN single point with electric field gradients, 2 runs (5 atoms): 5 s (2,025 k-points) and 9 s (4,608 k-points) on 4 vCPUs (AMD EPYC)."]}}